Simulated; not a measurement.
{"fragment": "H2O", "formula": "H2O", "covered_by": "O*, 12 in the cell, or 10.7 a nm²", "face": "Mo(110)", "about": "Part of a network of reactions for the thermal atomic layer deposition of Mo on itself. The slab was cut from the crystal at rev-vdW-DF2's lattice (a = 3.149 Å), and is 6.7 Å thick, with its lowest 50% of atoms held. In rev-vdW-DF2's tests of this slab with Cl, CO and an adatom, a finer k-mesh than the energies' moved an energy of adsorption by up to 0.03 eV (1.5%), a wider cell (where the site was the same) by 0.02 eV (0.8%), and more held layers by 0.02 eV (0.9%), where the percentages are of those energies' mean size. ", "method": "Plane-wave PAW DFT in our DFT code. rev-vdW-DF2 made the structures and vibrations, from starts that learned potentials proposed, and r²SCAN+rVV10, optB88-vdW and RPBE are single points on those structures. optB88-vdW is close kin to rev-vdW-DF2, so their agreement shows little. RPBE has no dispersion, so it binds large fragments too weakly, to the slab and to each other. A star marks what is adsorbed. Energies are electronic, with no zero-point energy unless they say so. PET-MAD ran with D3 dispersion. The slab is Mo64, with its lowest 32 atoms held, in a cell of 1.12 nm² by 22.5 Å, with a dipole correction. Its k-mesh is 2×2 shifted for structures and 3×3 for energies, which are extrapolated from a Gaussian smearing of 0.2 eV. Each energy had a search for lower electronic states. rev-vdW-DF2's also tested for a magnet, and the other methods have spin only where it found one. In a bond or a structure the slab's atoms are marked (s) and the layer's (l), and z is from the slab's highest atom under the layer alone. Atoms count as bonded within 1.22 times the sum of their covalent radii plus 0.1 Å, and hollows of different stacking aren't told apart. Wavenumbers are with the slab held still, so by the reduced mass the stretch of a bond to one of its atoms is too low, by up to about half where that atom is much the lighter. The layer is held still too, so the stretch of a heavy atom's bond to one of its light atoms can be several times too low. The layer's copies are spectators, and whatever the equation names is added to them. Every structure has that same count, which stay whole on the slab but are arranged anew, and its energy is taken against the layer alone, as its own search arranged it, which needn't be the lowest way. What is added can squeeze the spectators into the rest of a small cell, which can cost more than on a wide face at this coverage. Only a metal atom that is added, bare or in a complex, may bond to spectators, and not if one of its ligands is their like. Any other bond to one counts as another species, and so as another step. Whether such a layer would form, or last at a process's temperature, isn't tested here.", "the_layer_alone_in_rev-vdW-DF2": {"copies_by_their_bonds": {"O to 3 Mo": 11, "O to 4 Mo": 1}}, "known_errors": ["Against 9 binding energies of H, O and small molecules on Ru, Rh and Ir, derived from measurements, the mean absolute error was 0.33 eV (29% of the mean size) in rev-vdW-DF2, 0.49 (43%) in r²SCAN+rVV10, 0.33 (29%) in optB88-vdW and 0.29 (25%) in RPBE. In rev-vdW-DF2, all of them were too strong. RPBE's error is mostly that of NH₃ and two alkanes, which it binds too weakly or not at all. In rev-vdW-DF2, 7 differences between them of over 0.2 eV (0.61 on average) were 25% off, and 100% had the right sign. So rev-vdW-DF2 missed our pass mark (0.2 eV and 25%, with differences under 50% off and 85% right in sign). Trends between faces are barely tested. No measured case had a halogen, a precursor or a large ligand, or was on Mo or a compound.", "That check is of clean faces. Among spectators only two values were checked, water's binding among O on Ru and CO's barrier to burning among O on Rh (with 0.44 of a layer, against the measured 0.5), and the mean absolute error was 0.18 eV (20% of the mean size) in rev-vdW-DF2, 0.33 (37%) in r²SCAN+rVV10, 0.18 (21%) in optB88-vdW and 0.27 (30%) in RPBE. These are too few for a pass.", "A lower arrangement may exist. A fragment that is no step's reactant has seldom had such a start.", "Of 161 random states and tops on covered faces, a search twice as long from another seed found one lower by over 0.1 eV for 29 (18%), by 1.12 eV at most, and only a higher one for 25. It found one for 1 of the 2 that had none.", "In 14 random cases with no spin in the narrower cells, VASP's r²SCAN+rVV10 gave the saddles' heights over their two ends within 0.008 eV of this program's on average (1.0% of their mean size), and 0.04 eV at worst."], "search": "The learned potential PET-MAD relaxed 56 starts, and then 32 changes to the lowest. Another learned potential relaxed the lowest again. DFT relaxed 6 of the proposed structures. The given state is from one that was taken from the path of a step.", "reaction": "H2O(g) → H2O*", "its_energy_eV": {"covered": {"rev-vdW-DF2": -0.79, "r²SCAN+rVV10": -0.96, "optB88-vdW": -0.82, "RPBE": -0.17, "range": "0.79 eV, 115% of their mean size (0.17 eV without RPBE)", "signs": "agree"}, "clean": {"rev-vdW-DF2": -0.68, "r²SCAN+rVV10": -0.79, "optB88-vdW": -0.69, "RPBE": -0.29}}, "rise_from_the_clean_face_eV": {"rev-vdW-DF2": -0.1, "r²SCAN+rVV10": -0.16, "optB88-vdW": -0.13, "RPBE": 0.12, "range": "0.28 eV, 220% of their mean size (0.06 eV without RPBE)", "signs": "differ, but only by RPBE's"}, "in_rev-vdW-DF2": {"bonded": "O to 2 Mo", "bonded_on_the_clean_face": "O to 1 Mo", "bonds_to_the_slab_Å": {"O1–Mo(s)": [2.39, 2.44]}, "own_bonds_Å": {"O1–H2": 0.99, "O1–H3": 0.98}, "bader_charge_e": 0.07, "bader_charges_e": {"O1": -1.16, "H2": 0.62, "H3": 0.61}, "work_function_eV": {"the_layer_alone": 6.05, "with_it": 5.26}, "wavenumbers_cm-1": "136 194 231 409 518 553 1488 3438 3611", "to_the_nearest_spectators_Å": ["H2–O(l) 2.07", "H3–O(l) 2.71", "O1–O(l) 2.80"], "structure_Å": "O1 0.00 0.00 1.87; H2 -0.82 -0.13 2.40; H3 0.75 0.28 2.43; Mo(s) 0.02 -1.39 -0.14; Mo(s) -0.89 1.21 0.01; O(l) -2.38 0.27 1.10; O(l) 3.05 0.34 1.02; O(l) -1.44 -2.26 1.05"}, "run_times": ["a search for a fragment's layers with the learned potential PET-MAD (89 atoms): 1,288 s on 16 vCPUs (AMD EPYC).", "anneals by molecular dynamics, and relaxations with a learned potential, and not DFT (76 atoms): 125 s on one shared H100.", "relaxations with a learned potential, and not DFT, 2 runs (76 to 79 atoms): 2 s each on one shared H100.", "rev-vdW-DF2 relaxation of a slab in our DFT code, 11 runs (76 to 79 atoms): 40 to 164 s each on 16 vCPUs (AMD EPYC).", "rev-vdW-DF2 single point on a slab in our DFT code, with a search for lower electronic states, 5 runs (76 to 79 atoms): 17 to 561 s each on 16 vCPUs (AMD EPYC, Intel Xeon).", "a search for a fragment's poses with the learned potential PET-MAD (67 atoms): 46 s on 16 vCPUs (AMD EPYC).", "a search for a fragment's poses among spectators with the learned potential PET-MAD (79 atoms): 164 s on 16 vCPUs (AMD EPYC).", "r²SCAN+rVV10 single point on a slab in our DFT code, with a search for lower electronic states, 3 runs (76 to 79 atoms): 117 to 275 s each on 16 vCPUs (AMD EPYC).", "optB88-vdW single point on a slab in our DFT code, with a search for lower electronic states, 3 runs (76 to 79 atoms): 35 to 128 s each on 16 vCPUs (AMD EPYC, Intel Xeon).", "RPBE single point on a slab in our DFT code, with a search for lower electronic states, 3 runs (76 to 79 atoms): 31 to 67 s each on 16 vCPUs (AMD EPYC).", "rev-vdW-DF2 force constants of an adsorbate by finite differences in our DFT code (79 atoms): 376 s on 16 vCPUs (AMD EPYC)."]}